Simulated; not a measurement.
{"formula": "BaLa2ZnO5", "space_group": "I4/mcm", "property": "orbital make-up of the electronic states", "method": {"name": "r²SCAN, with Löwdin's projections of the states", "program": "our DFT code", "known_error": "In our tests on 61 crystals, our DFT code and VASP agreed within 0.05 eV on a centre and 1 point on a share nine times in ten, but another choice of orbitals often changes a share by 10 to 60% of itself, and typically moves a centre by 0.1 eV, or by 0.3 for an early metal's d and 0.7 for a metal's p."}, "notes": ["Our DFT code projects the states on free atoms' orbitals, made orthogonal by Löwdin's method, and our own script averages over energy, so counts and shares are approximate.", "A shell's centre is the mean energy of the middle 80% of its filled states, over all its element's atoms, and its marks are the means around their 10% and 90% points. Its count includes its share of the bonds, so a formally empty shell has one too.", "What a shell has below the lowest energy that is counted, as in the 2s bands of N, O and F, is left out, so its count can be short.", "In our tests against measurement (in arXiv:1505.05245 and arXiv:2007.11150), r²SCAN put the d states of Zn and Cd 1.6 to 3.2 eV too high.", "Energies are from the valence-band top, and states are counted down to −12 eV, or −17 for Ba 5p and Zn 3d. A shell may have gaps between its marks, so its centre is a mean and needn't be a level. Weight in a distant band can pull a mark far out, and the centre too.", "The shares of the highest filled and the lowest empty state are means over any states that are degenerate with them. Those within 0.3 eV can differ, since a flatter band nearby can outweigh that state.", "The rest of the states lies in shells that aren't named, such as most elements' outer s, or in no orbital, as between the atoms. Most metals' empty p shells aren't projected on, so their neighbours' counts and shares take in part of that weight.", "The empty d shell of Ba is projected on for the shares, and not for the counts.", "The d shells of Ba and La are wide enough to take in part of the neighbours' states, so their weight in the filled states can be too high.", "The f shell of La is empty in the free atom, so its count is mixed in from other states, and its weight in the filled states depends much on the projection.", "r²SCAN puts the empty f levels of La too low, so their share of the lowest empty states can be too high.", "These states are calculated without spin–orbit coupling, which would split Ba 5p.", "The remaining notes are on the crystal's structure and ground state.", "The gap in r²SCAN is typically 20 to 30% too narrow, by our tests."], "values": {"filled_shells": {"Ba 5p": {"electrons_per_atom": 5.9, "centre_eV": -11.12, "lower_mark_eV": -11.2, "upper_mark_eV": -10.6}, "La 5d": {"electrons_per_atom": 1.2, "centre_eV": -2.24, "lower_mark_eV": -4.2, "upper_mark_eV": -1.0}, "La 4f": {"electrons_per_atom": 0.2, "centre_eV": -1.37, "lower_mark_eV": -3.1, "upper_mark_eV": -0.4}, "Zn 3d": {"electrons_per_atom": 9.9, "centre_eV": -4.89, "lower_mark_eV": -5.2, "upper_mark_eV": -2.5}, "O 2p": {"electrons_per_atom": 5.0, "centre_eV": -1.66, "lower_mark_eV": -3.7, "upper_mark_eV": -0.5}}, "shares_within_0.3_eV_of_the_valence_band_top_percent": {"O 2p": 85, "Zn 3d": 7, "La 4f": 2, "La 5d": 1, "the rest": 4}, "shares_within_0.3_eV_of_the_conduction_band_bottom_percent": {"La 5d": 59, "La 4f": 19, "Ba 5d": 12, "O 2p": 4, "the rest": 6}, "shares_of_the_highest_filled_state_percent": {"O 2p": 87, "Zn 3d": 7, "La 4f": 2, "the rest": 3}, "shares_of_the_lowest_empty_state_percent": {"La 5d": 62, "La 4f": 15, "Ba 5d": 13, "O 2p": 3, "the rest": 6}}, "structure": {"cell": {"a": 6.905, "c": 11.587}, "sites": [["Ba", "4a", 0, 0, 0.25], ["La", "8h", 0.1748, 0.6748, 0], ["Zn", "4b", 0, 0.5, 0.25], ["O", "4c", 0, 0, 0], ["O", "16l", 0.1453, 0.6453, 0.3661]], "relaxed_in": "r²SCAN", "starting_structure": "a measured one from the Crystallography Open Database"}, "ground_state": {"method": "r²SCAN", "program": "our DFT code", "energy_above_hull_meV_per_atom": 0, "magnetic_order": "none"}, "notes_on_the_results": {"notes": ["The highest energy at which Ba 5p holds most of the states is −10.83 eV, and the next band begins 5.55 eV above that."]}, "run_times": {"this_property": ["Our DFT code, r²SCAN single point with density of states, 2 runs (18 atoms, 5×5×5 k-mesh, 10×10×10 k-mesh for the density of states): 28 to 31 s each on 16 vCPUs (AMD EPYC).", "Of these, the runs added for the analysis of the shells used 7.5 vCPU-minutes.", "Of these, the runs added for the analysis of the band edges used 8.3 vCPU-minutes."]}}